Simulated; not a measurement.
{"formula": "CaTaO2N", "space_group": "I4/mcm", "property": "relaxed structure and formation energy", "method": {"name": "r²SCAN", "program": "dft", "known_error": "On oxides and halides in our tests, it missed measured formation enthalpies by 0.07 eV per atom and volumes by 1% on average. Its competing phases and elements may have used any of our builds. Put on one zero, their energies agreed within 0.13 meV per atom in nine of ten, but about one magnetic run in fifty ended in another state."}, "notes": ["A learned potential took the relaxation's first steps, and DFT finished it. No distortion of lower symmetry was looked for, except any that an order of spins or orbitals brings, so the crystal may be unstable against one.", "The values with spin–orbit coupling rest on a further run, with no atom moved. All the others leave it out.", "The hull is built from a list of measured and predicted phases of these elements, in the same method. Most of those were relaxed by a learned potential and then loosely by DFT, which in a few left the potential's cell as it was.", "In our tests the cohesive energies of 22 transition metals missed by 0.4 eV per atom on average, and a compound carries its elements' errors in proportion.", "The formation energy is relative to fcc Ca, bcc Ta, O₂ molecules and N₂ molecules.", "The gap in r²SCAN is typically 20 to 30% too narrow, by our tests."], "values": {"formation_energy_eV_per_atom": -2.629, "energy_above_hull_meV_per_atom": 42, "cohesive_energy_eV_per_atom": 6.73, "band_gap_eV": 1.54, "gap_is_direct": false, "least_direct_gap_eV": 1.68, "density_g_per_cm3": 7.3, "volume_Å3_per_atom": 12.14, "magnetic_order": "none", "formation_energy_with_spin_orbit_eV_per_atom": -2.627, "band_gap_with_spin_orbit_eV": 1.52, "least_direct_gap_with_spin_orbit_eV": 1.56, "dimensions_of_bonding": 3, "is_polar": false, "nearest_neighbours_Å": {"Ta–O": 2.01, "Ta–N": 2.04, "Ca–O": 2.46}, "neighbours": {"Ca": "4 O at 2.46 Å and 4 N at 2.73 Å [4 more O at 3.22 Å]", "Ta": "4 O at 2.01 Å and 2 N at 2.04 Å [TaO₄N₂ octahedron]", "O": "2 Ta at 2.01 Å (148° apart) and 2 Ca at 2.46 Å", "N": "2 Ta at 2.04 Å (180° apart) and 4 Ca at 2.73 Å"}, "shortest_distances_of_other_pairs_Å": {"Ca–Ta": 3.41, "Ca–Ca": 3.86, "Ta–Ta": 3.86}, "lowest_mixture_of_other_formulas": [{"formula": "Ca4Ta2O9", "space_group": "P2_1/c", "share_of_atoms": 0.667, "formation_energy_eV_per_atom": -3.342, "structure_is_from": "the Materials Project"}, {"formula": "Ta3N5", "space_group": "Cmcm", "share_of_atoms": 0.178, "formation_energy_eV_per_atom": -1.274, "structure_is_from": "the Materials Project"}, {"formula": "CaTa2N4", "space_group": "Cmcm", "share_of_atoms": 0.156, "formation_energy_eV_per_atom": -1.394, "structure_is_from": "OQMD"}], "energy_above_that_mixture_meV_per_atom": 42}, "measured": ["Measured on CaTaO2N (perovskite, Pnma): band gap 2.4 eV.", "Measured on CaTaO2N (orthorhombic perovskite, Pnma): band gap 2.4 eV (powder, diffuse reflectance).", "Measured on CaTaO2N (orthorhombic perovskite, Pnma): band gap 2.47 eV (powder, UV-vis diffuse reflectance).", "Measured on CaTaO2N (perovskite, Pnma): optical gap 2.4 eV (powder, 298 K, diffuse reflectance onset)."], "structure": {"cell": {"a": 5.458, "c": 8.15}, "sites": [["Ca", "4b", 0, 0.5, 0.25], ["Ta", "4c", 0, 0, 0], ["O", "8h", 0.1775, 0.6775, 0], ["N", "4a", 0, 0, 0.25]], "relaxed_in": "r²SCAN", "before_relaxation": {"source": "a calculated one from the Open Quantum Materials Database", "space_group": "I4/mcm", "cell": {"a": 5.462, "c": 8.159}, "sites": [["Ca", "4b", 0, 0.5, 0.25], ["Ta", "4c", 0, 0, 0], ["O", "8h", 0.1758, 0.6758, 0], ["N", "4a", 0, 0, 0.25]]}}, "notes_on_the_results": {"notes": ["Through its 4 O and 4 N, Ca shares edges with 6 Ca and 8 Ta, and corners with 4 Ca. Through its 4 O and 2 N, Ta shares edges with 8 Ca, and corners with 6 Ta (Ta–O/N–Ta 148 to 180°).", "Another structure of this formula, one from the Materials Project in space group Pmc2_1, lies 41 meV per atom below the crystal. That structure has a formation energy of −2.671 eV per atom and 12.3 Å³ per atom, and is listed with 20 atoms in its primitive cell. On its own mesh of k-points, that structure's gap is 2.0 eV in r²SCAN.", "No moments survive from a start with parallel spins.", "The band gap is indirect, from Γ to a point near k = (0.33, 0.33, 0). The least direct gap lies at a point near k = (0.17, 0.17, 0). Here k is in the reciprocal axes of the conventional cell."]}, "run_times": {"relaxation_and_ground_state": ["The learned potential PET-MAD, first guess at the structure, which DFT may not use (10 atoms): 14 s on 4 vCPUs (AMD EPYC).", "r²SCAN single point, 3 runs (10 atoms): from 8 s (75 k-points) to 11 s (7×7×7 k-mesh) on 4 vCPUs (Intel Xeon), summing to 28 s.", "r²SCAN relaxation (10 atoms, 75 k-points, 6 steps): 18 s on 4 vCPUs (Intel Xeon).", "r²SCAN single point with band energies, 5 runs (10 atoms, 75 k-points): from 8 s (bands at 22 k-points) to 16 s (bands at 62 k-points) on 4 vCPUs (Intel Xeon), summing to 59 s.", "r²SCAN+SOC single point with band energies (10 atoms, 75 k-points, bands at 10 k-points): 21 s on 4 vCPUs (Intel Xeon).", "Together these used 9.3 vCPU-minutes."]}}